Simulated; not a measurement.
{"material": "amorphous SiO₂/largely crystalline HfO₂ with an oxide layer of 75% Ca and 25% W", "family": "dipole layers between amorphous silica and largely crystalline hafnia", "design": {"dopant": "W", "codopant": "Ca", "share": 75}, "added_cations_1e14_per_cm2": {"Ca": 5.44, "W": 1.81}, "method": "Learned potentials made this structure. NEP89 quenched the two films, and PET-MAD relaxed them, and then, with every mass set to 25 u, melted the middle of the stack at 5000 K, held it at 3200 K for 4.5 ps, cooled it to 1400 K in 9 ps and then to 100 K, and relaxed it. r²SCAN at 500 eV (PAW, Γ point, dipole correction) then relaxed it for up to 12 steps, towards 0.12 eV/Å. Atoms tagged 0 stayed where the potentials put them, and those tagged 2 moved as one body. The undoped stacks' and crystalline oxides' values were calculated beforehand in the DFT code, with the same PAW files. A threshold shift is the vacuum step of a blank, which is the same stack with a layer of HfO₂, less this stack's.", "check_against_measurements": "This method missed its check: for six elements, differences between mean shifts were 0.32 V off, where 0.25 was allowed and predicting no change gives 0.44. That supports a large change's direction, and not its size. The other quantities are unchecked. No measured shift was compared for Ca. No measured shift was compared for W.", "limits": "There is no silicon channel, gate metal or fixed charge, and the layer was put at the interface by hand. The potentials have no explicit long-range electrostatics. PET-MAD's energies favour large dipoles more than r²SCAN's do, so it probably exaggerates differences between layers. The slab's free faces can set its gap. The melt's height is fixed by an assumed volume for each oxide, which the added thickness mostly repeats.", "note": "This is one small glass. Its step scatters from glass to glass by 0.6 to 1.2 V, depending on the layer, so only the mean of many is a prediction. A state's shares are as the DFT code divides it among the atoms, and another division would give other shares.", "zero_of_the_shifts": "The blank only adds HfO₂ to HfO₂, which should shift nothing, yet its vacuum step lies 0.26 ± 0.05 V from that of the stack with no layer, for an unknown cause. So the zero of these shifts is unsure by about that much, and those from the blank were mostly more negative than the measured ones.", "threshold_shift_of_all_cells_V": {"mean": -0.67, "standard_error": 0.084, "cells": 128, "mean_from_the_stack_with_no_layer": -0.406}, "r2SCAN": {"vacuum_step_hafnia_less_silica_eV": -1.898, "slab_gap_eV": 3.002, "highest_filled_state_shares": {"O": 0.95, "Si": 0.02, "Hf": 0.0, "Ca": 0.02, "W": 0.0}, "lowest_empty_state_shares": {"O": 0.43, "Si": 0.01, "Hf": 0.04, "Ca": 0.01, "W": 0.51}, "threshold_shift_V": 0.982, "largest_force_left_eV_per_angstrom": 0.079, "dopants": {"Ca": {"effective_coordination_number": 4.63, "oxygen_bond_angstrom": 2.341, "share_of_its_oxygens_on_Si": 0.59, "share_of_its_oxygens_on_Hf": 0.36}, "W": {"effective_coordination_number": 3.83, "oxygen_bond_angstrom": 1.793, "share_of_its_oxygens_on_Si": 0.12, "share_of_its_oxygens_on_Hf": 0.5}}, "Si_O_Si_bridges": 43, "oxygens_on_one_Si": 10, "O_O_bonds": 0}, "structure_from_the_learned_potentials": {"cell_angstrom": [10.5, 10.5, 30.0], "elements": "O O O O O O O O O O Si O O Si O Si O Si Si Si O O Si O Si Si O O O O O O O O O Si Si Si Si O O O O Si Si Si Si O O O O O O Si O Si Si Si O Si Si O O O Si O O O O O O O O O Hf O O Hf O O O O Hf Hf O Hf Hf O O O O O O O Hf Hf Hf O O O Hf O O O O Hf O O O O O Hf Hf O O O O Hf O O O Hf Hf O O Hf Hf O O O Hf O Hf O O Hf Hf O Hf O Hf O O O Ca O O O Ca O O O O Ca O O W O Ca O O Ca W Ca", "tags": "11111101011001100110110011000111111010000000110010101101010001010100000021221212222211112112111112211221111222121222221121212211222221111121221111111111111111111111", "positions_angstrom": [[1.765, 9.176, 13.233], [4.042, 5.99, 10.981], [9.123, 9.834, 10.939], [1.124, 0.528, 10.526], [3.14, 4.444, 12.932], [8.462, 2.422, 12.834], [4.453, 9.65, 7.17], [10.304, 0.33, 13.069], [8.537, 1.467, 6.721], [8.396, 7.254, 10.855], [4.107, 5.797, 12.65], [7.376, 3.233, 5.408], [0.946, 4.693, 7.41], [3.667, 2.795, 12.902], [5.765, 0.084, 10.975], [6.876, 3.673, 9.331], [5.668, 2.308, 6.933], [5.77, 9.233, 11.859], [1.553, 2.1, 10.77], [7.638, 4.477, 6.449], [7.542, 4.72, 10.399], [6.961, 2.13, 9.838], [7.037, 1.801, 6.193], [3.736, 7.984, 9.228], [9.913, 1.886, 13.046], [10.302, 10.262, 9.936], [4.227, 7.091, 6.822], [0.634, 2.072, 7.001], [2.06, 8.692, 7.303], [8.146, 1.102, 15.358], [5.583, 5.693, 13.156], [9.864, 5.224, 11.578], [8.942, 5.146, 14.54], [0.505, 2.62, 11.985], [7.241, 9.055, 12.553], [10.15, 5.696, 7.433], [8.612, 8.552, 11.804], [1.544, 3.213, 7.739], [5.978, 0.838, 9.58], [6.539, 0.26, 5.816], [0.088, 8.867, 9.135], [5.784, 6.479, 8.798], [7.687, 3.846, 7.947], [4.573, 2.698, 8.059], [3.245, 8.639, 13.711], [4.794, 7.019, 9.99], [0.469, 8.68, 7.553], [9.09, 5.178, 6.308], [5.693, 7.968, 10.899], [5.279, 3.87, 8.973], [4.537, 9.307, 12.905], [10.352, 9.984, 6.778], [3.006, 2.296, 11.442], [9.379, 1.949, 15.856], [9.738, 0.863, 8.908], [0.192, 9.364, 13.683], [5.798, 6.813, 7.191], [8.919, 5.756, 10.442], [4.536, 1.378, 9.015], [9.944, 0.983, 7.307], [3.575, 8.362, 7.64], [3.238, 7.032, 13.357], [6.461, 5.6, 6.362], [10.17, 1.138, 17.022], [6.073, 9.755, 7.032], [5.277, 2.734, 12.948], [9.519, 5.755, 8.927], [6.605, 8.215, 6.88], [3.15, 3.108, 7.398], [6.627, 10.364, 8.448], [1.504, 2.949, 9.327], [10.481, 7.232, 7.036], [4.708, 1.287, 22.775], [1.319, 2.371, 18.995], [1.206, 8.008, 24.164], [1.203, 9.262, 22.581], [6.096, 0.606, 17.046], [6.455, 5.424, 23.064], [4.619, 2.291, 18.923], [1.208, 6.537, 22.777], [6.454, 4.049, 24.534], [8.202, 9.264, 22.582], [9.955, 5.425, 23.064], [4.708, 2.756, 24.166], [6.745, 2.718, 19.962], [1.157, 3.768, 20.456], [10.178, 1.123, 19.083], [9.979, 5.206, 20.925], [8.205, 6.54, 22.774], [5.182, 3.308, 16.123], [3.061, 5.176, 20.909], [1.209, 4.011, 22.584], [8.241, 5.401, 18.938], [8.645, 7.996, 18.662], [2.927, 6.378, 19.269], [1.284, 8.988, 20.482], [2.921, 1.143, 19.367], [2.957, 1.609, 24.592], [2.955, 4.05, 24.543], [2.559, 4.224, 16.354], [8.111, 4.09, 20.467], [9.951, 1.61, 24.592], [2.958, 6.86, 24.592], [6.316, 5.074, 20.941], [8.901, 3.333, 16.682], [6.79, 7.003, 18.358], [1.218, 5.142, 19.025], [6.455, 9.3, 24.54], [8.206, 1.292, 22.766], [4.706, 6.539, 22.773], [2.912, 10.383, 20.983], [9.953, 0.174, 23.065], [4.73, 3.769, 20.428], [6.454, 6.858, 24.591], [9.956, 6.86, 24.59], [4.712, 9.263, 22.579], [4.703, 4.012, 22.583], [2.955, 0.174, 23.064], [6.635, 7.907, 20.272], [9.705, 2.763, 20.205], [1.205, 1.287, 22.781], [4.826, 8.844, 20.499], [4.707, 8.008, 24.164], [10.02, 10.46, 20.867], [2.956, 9.301, 24.533], [8.206, 2.758, 24.16], [6.274, 0.951, 18.934], [8.27, 0.195, 18.915], [8.206, 4.016, 22.578], [6.46, 1.607, 24.589], [8.205, 8.009, 24.165], [9.954, 4.052, 24.536], [6.458, 0.172, 23.064], [3.046, 7.836, 20.72], [4.104, 4.658, 18.586], [10.075, 6.506, 19.217], [8.32, 9.158, 20.396], [1.293, 10.336, 18.955], [1.206, 2.76, 24.168], [6.448, 10.371, 20.853], [2.956, 5.422, 23.069], [9.951, 9.301, 24.537], [10.012, 7.912, 20.733], [4.669, 7.392, 18.701], [1.848, 0.629, 15.412], [3.069, 1.573, 17.158], [1.328, 7.617, 18.889], [4.556, 10.184, 19.03], [8.52, 9.65, 16.583], [2.988, 2.65, 20.791], [0.012, 9.44, 15.262], [3.384, 9.176, 15.221], [9.914, 6.153, 17.007], [4.73, 9.229, 16.94], [9.745, 8.256, 12.94], [3.053, 1.961, 14.124], [8.68, 5.116, 16.27], [6.702, 8.29, 16.965], [7.076, 4.16, 12.699], [10.413, 2.385, 14.623], [7.033, 5.665, 16.63], [5.962, 1.551, 14.834], [3.778, 3.308, 17.15], [0.706, 4.738, 13.143]]}, "structure_after_r2SCAN": {"cell_angstrom": [10.5, 10.5, 30.0], "elements": "O O O O O O O O O O Si O O Si O Si O Si Si Si O O Si O Si Si O O O O O O O O O Si Si Si Si O O O O Si Si Si Si O O O O O O Si O Si Si Si O Si Si O O O Si O O O O O O O O O Hf O O Hf O O O O Hf Hf O Hf Hf O O O O O O O Hf Hf Hf O O O Hf O O O O Hf O O O O O Hf Hf O O O O Hf O O O Hf Hf O O Hf Hf O O O Hf O Hf O O Hf Hf O Hf O Hf O O O Ca O O O Ca O O O O Ca O O W O Ca O O Ca W Ca", "tags": "11111101011001100110110011000111111010000000110010101101010001010100000021221212222211112112111112211221111222121222221121212211222221111121221111111111111111111111", "positions_angstrom": [[1.945, 9.139, 13.072], [4.087, 5.984, 10.953], [9.172, 9.877, 10.949], [1.2, 0.489, 10.459], [3.287, 4.368, 12.853], [8.494, 2.301, 12.855], [4.453, 9.65, 7.17], [10.496, 0.346, 13.034], [8.537, 1.467, 6.721], [8.456, 7.275, 10.846], [4.208, 5.739, 12.601], [7.376, 3.233, 5.408], [0.946, 4.693, 7.41], [3.855, 2.74, 12.77], [5.809, 0.078, 10.986], [6.876, 3.673, 9.331], [5.668, 2.308, 6.933], [5.856, 9.203, 11.828], [1.617, 2.06, 10.71], [7.638, 4.477, 6.449], [7.531, 4.747, 10.38], [6.972, 2.126, 9.824], [7.037, 1.801, 6.193], [3.736, 7.984, 9.228], [10.018, 1.881, 12.964], [10.338, 10.269, 9.914], [4.227, 7.091, 6.822], [0.634, 2.072, 7.001], [2.06, 8.692, 7.303], [8.681, 1.042, 15.234], [5.695, 5.712, 13.088], [9.797, 5.175, 11.597], [9.226, 5.017, 14.419], [0.509, 2.608, 11.834], [7.325, 9.059, 12.545], [10.15, 5.696, 7.433], [8.703, 8.568, 11.786], [1.544, 3.213, 7.739], [5.978, 0.838, 9.58], [6.539, 0.26, 5.816], [0.088, 8.867, 9.135], [5.784, 6.479, 8.798], [7.687, 3.846, 7.947], [4.573, 2.698, 8.059], [3.357, 8.536, 13.656], [4.813, 7.031, 9.974], [0.469, 8.68, 7.553], [9.09, 5.178, 6.308], [5.766, 7.964, 10.849], [5.279, 3.87, 8.973], [4.667, 9.214, 12.91], [10.352, 9.984, 6.778], [3.07, 2.255, 11.366], [9.838, 1.988, 15.708], [9.738, 0.863, 8.908], [0.4, 9.359, 13.58], [5.798, 6.813, 7.191], [8.917, 5.756, 10.429], [4.536, 1.378, 9.015], [9.944, 0.983, 7.307], [3.575, 8.362, 7.64], [3.302, 6.934, 13.324], [6.461, 5.6, 6.362], [10.816, 1.219, 16.734], [6.073, 9.755, 7.032], [5.467, 2.751, 12.698], [9.519, 5.755, 8.927], [6.605, 8.215, 6.88], [3.15, 3.108, 7.398], [6.627, 10.364, 8.448], [1.504, 2.949, 9.327], [10.481, 7.232, 7.036], [5.287, 1.261, 22.408], [1.886, 2.355, 18.697], [1.784, 7.982, 23.798], [1.782, 9.236, 22.215], [6.616, 0.547, 16.691], [7.033, 5.398, 22.697], [5.212, 2.28, 18.567], [1.787, 6.511, 22.41], [7.033, 4.023, 24.168], [8.781, 9.238, 22.215], [10.534, 5.399, 22.698], [5.286, 2.73, 23.799], [7.335, 2.703, 19.589], [1.738, 3.772, 20.098], [10.748, 1.119, 18.782], [10.546, 5.206, 20.555], [8.784, 6.514, 22.408], [5.788, 3.23, 15.716], [3.625, 5.156, 20.535], [1.787, 3.985, 22.218], [8.82, 5.345, 18.542], [9.142, 7.969, 18.342], [3.473, 6.361, 18.903], [1.843, 8.969, 20.116], [3.502, 1.142, 19.019], [3.536, 1.583, 24.225], [3.534, 4.024, 24.176], [3.194, 4.231, 16.001], [8.69, 4.058, 20.102], [10.529, 1.584, 24.225], [3.536, 6.834, 24.226], [6.9, 5.066, 20.564], [9.309, 3.288, 16.612], [7.266, 6.983, 18.077], [1.773, 5.125, 18.653], [7.034, 9.274, 24.173], [8.785, 1.266, 22.399], [5.284, 6.513, 22.406], [3.502, 10.348, 20.622], [10.532, 0.148, 22.698], [5.318, 3.758, 20.051], [7.033, 6.832, 24.224], [10.534, 6.834, 24.224], [5.29, 9.237, 22.213], [5.281, 3.986, 22.217], [3.534, 0.148, 22.698], [7.172, 7.908, 19.983], [10.282, 2.749, 19.898], [1.783, 1.261, 22.415], [5.347, 8.834, 20.146], [5.286, 7.982, 23.797], [10.592, 10.438, 20.525], [3.534, 9.275, 24.166], [8.784, 2.732, 23.794], [6.828, 0.928, 18.558], [8.842, 0.186, 18.564], [8.784, 3.99, 22.212], [7.039, 1.581, 24.222], [8.783, 7.983, 23.799], [10.533, 4.026, 24.169], [7.036, 0.146, 22.697], [3.575, 7.803, 20.375], [4.695, 4.639, 18.215], [10.633, 6.51, 18.848], [8.862, 9.145, 20.047], [1.863, 10.331, 18.606], [1.784, 2.734, 23.802], [7.005, 10.371, 20.487], [3.535, 5.396, 22.702], [10.529, 9.275, 24.17], [10.568, 7.905, 20.367], [5.203, 7.385, 18.412], [2.213, 0.526, 15.319], [3.625, 1.572, 16.858], [1.878, 7.608, 18.526], [5.108, 10.167, 18.667], [8.941, 9.573, 16.375], [3.594, 2.639, 20.438], [0.34, 9.356, 15.159], [3.498, 9.022, 15.178], [10.385, 6.155, 16.67], [5.208, 9.243, 16.559], [9.869, 8.285, 12.886], [3.309, 1.869, 13.986], [9.068, 5.07, 16.158], [7.146, 8.247, 16.685], [7.264, 4.264, 12.678], [10.663, 2.558, 14.394], [7.4, 5.616, 16.441], [6.661, 1.511, 14.313], [4.394, 3.277, 16.767], [0.838, 4.697, 13.026]]}, "run_times": ["melt and quench of 2 cells with the learned potential PET-MAD, 64 runs (164 atoms): 2,000 to 4,723 s each on 4 vCPUs (AMD EPYC, Intel Xeon).", "r²SCAN relaxation, 128 runs (164 atoms): 108 to 701 s each on 16 vCPUs (AMD EPYC, Intel Xeon).", "HSE06 single point, 4 runs (164 atoms): 412 to 460 s each on 16 vCPUs (AMD EPYC)."]}